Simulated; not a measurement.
{"formula": "BSe", "space_group": "P-3m1", "property": "band gap", "method": {"name": "HSE06, without phonons or spin–orbit coupling, but for the values that name the coupling", "program": "dft", "known_error": "In our tests on 150 semiconductors to which it gave 1 to 4 eV, HSE06 missed the measured gap by 0.3 eV on average, and was up to about 1 eV too narrow in ionic ones."}, "notes": ["HSE06's band edges were sought on its k-mesh, at points where the ground state's bands lie at or near their edges, and where its own levels pointed to a narrower gap. So a place that symmetry doesn't fix is usually taken from those bands, and is only rough.", "Coordinates of k are in the reciprocal axes of the conventional cell."], "structure": {"cell": {"a": 3.256, "c": 7.17}, "sites": [["B", "2c", 0, 0, 0.1172], ["Se", "2d", "1/3", "2/3", 0.2454]], "relaxed_in": "r²SCAN+rVV10", "starting_structure": "a calculated one from the Alexandria database"}, "values": {"band_gap_eV": 2.74, "gap_type": "indirect", "valence_top_at": "A", "conduction_bottom_at": "near k = (0.32, 0, 0.14)", "least_direct_gap_eV": 3.97, "least_direct_gap_at": "near k = (0.19, 0, 0.34)", "band_gap_with_spin_orbit_eV": 2.72}, "ground_state": {"method": "r²SCAN+rVV10", "program": "dft", "energy_above_hull_meV_per_atom": 15, "band_gap_eV": 2.12, "magnetic_order": "none"}, "notes_on_the_results": {"notes": ["The gap with spin–orbit coupling is HSE06's, less the 0.02 eV that the coupling takes from the gap in r²SCAN on this structure.", "The remaining notes are on the crystal's structure and ground state.", "The crystal's relaxation began in space group C2/m with 4 atoms in the primitive cell, and ended within 0.03 Å of the higher symmetry of space group P-3m1.", "The crystal lies 15 meV per atom above another structure of this formula, one from our own calculations in space group C2/m."]}, "run_times": {"this_property": ["HSE06 single point with band energies (4 atoms, 144 k-points, bands at 8 k-points): 11 s on 16 vCPUs (AMD EPYC).", "r²SCAN single point, 2 runs (4 atoms): 6 s (128 k-points) and 8 s (576 k-points) on 4 vCPUs (AMD EPYC).", "r²SCAN single point with band energies, 6 runs (4 atoms, 128 k-points): from 5 s (bands at 37 k-points) to 8 s (bands at 266 k-points) on 4 vCPUs (AMD EPYC), summing to 36 s.", "r²SCAN+SOC single point with band energies (4 atoms, 128 k-points, with a search for the band edges over many further k-points): 11 s on 4 vCPUs (AMD EPYC).", "Together these used 7.0 vCPU-minutes.", "Of these, the runs added for a study of the band edges with spin–orbit coupling (methods run: r²SCAN, r²SCAN+SOC) used 4.1 vCPU-minutes.", "A calculation may also rest on runs that weren't added for it."]}}